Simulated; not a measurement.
{"formula": "CsLu2Cu3Se5", "space_group": "Cmcm", "property": "spin–orbit splittings at the band edges", "method": {"name": "r²SCAN with spin–orbit coupling", "program": "dft", "known_error": "In our tests on 11 semiconductors with no atom heavier than tellurium, r²SCAN's split-off energies were typically 5% under the measured ones (in Carrier and Wei, arXiv:cond-mat/0403409), while its gaps are usually too narrow, and its spin splittings have had only one test against measurement (Sakano et al., arXiv:1205.3005)."}, "notes": ["The bands, and so the gap, were made self-consistent with spin–orbit coupling, with no atom moved.", "The crystal has an inversion, which with time reversal keeps every level twofold, so no band's spins are split.", "Coordinates of k are in the reciprocal axes of the conventional cell.", "The remaining notes are on the crystal's structure and ground state.", "r²SCAN puts Cu's and Ag's filled d levels too high, so such a compound's gap is typically 0.6 to 1.1 eV too narrow, and can close."], "caution": "Some of these results are doubtful; see the notes after them.", "structure": {"cell": {"a": 4.068, "b": 14.576, "c": 17.123}, "sites": [["Cs", "4c", 0, 0.0608, 0.25], ["Lu", "8f", 0, 0.1936, 0.5922], ["Cu", "4c", 0, 0.3447, 0.25], ["Cu", "8f", 0, 0.4195, 0.5328], ["Se", "4c", 0, 0.762, 0.25], ["Se", "8f", 0, 0.1694, 0.0686], ["Se", "8f", 0, 0.4357, 0.1124]], "relaxed_in": "r²SCAN", "starting_structure": "a measured one from the Crystallography Open Database"}, "values": {"r²SCAN_gap_without_the_coupling_eV": 1.53, "r²SCAN_gap_with_the_coupling_eV": 1.48, "valence_top_at": "Γ", "conduction_bottom_at": "zone-boundary point k = (0, 1, 0)", "valence_spin_splitting_meV": 0, "valence_spin_splitting_coefficient_α_eV_Å": 0, "conduction_spin_splitting_meV": 0, "conduction_spin_splitting_coefficient_α_eV_Å": 0}, "ground_state": {"method": "r²SCAN", "program": "dft", "energy_above_hull_meV_per_atom": 14, "magnetic_order": "none"}, "notes_on_the_results": {"notes": ["Without the coupling, the valence edge at Γ has three levels within 150 meV. With it, the second pair of levels there lies 74 meV lower than the first, and the third 242 meV lower. The closest fit to one threefold level has a split-off energy of 169 meV. That doesn't count as a value, since without the coupling another level lies only 180 meV beyond them, and may be among those pairs.", "Without the coupling, the conduction edge isn't a threefold level that lies clear of the other bands, so it gets no split-off energy."]}, "run_times": {"this_property": ["r²SCAN+SOC single point with band energies (22 atoms, 20 k-points, with a search for the band edges over many further k-points): 74 s on 16 vCPUs (AMD EPYC)."]}}